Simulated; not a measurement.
{"formula": "ZnFe2O4", "space_group": "Fd-3m", "property": "relaxed structure and ground state", "method": {"name": "LAK", "program": "VASP 6.6.1", "in_general": "The crystal is relaxed with density functional theory in VASP, a plane-wave PAW code, using LAK, a meta-GGA functional, with spin. DFT starts from a learned potential's guess (PET-MAD or PET-OMat) where that lies near the starting structure, and from the starting structure too where the guess goes far. A few collinear magnetic orders are tried wherever a moment survives, and the relaxation keeps the starting symmetry unless such an order lowers it. All this is at 0 K, for perfectly ordered crystals, without zero-point energy, spin–orbit coupling, a Hubbard U or long-range dispersion forces. VASP gives the energies, forces and stresses, and our own optimiser moves the atoms and the cell, with the stress corrected for the finite cutoff."}, "structure": {"origin_choice": 2, "cell": {"a": 8.512}, "sites": [["Zn", "8a", 0.125, 0.125, 0.125], ["Fe", "16d", 0.5, 0.5, 0.5], ["O", "32e", 0.2605, 0.2605, 0.2605]], "relaxed_in": "LAK", "starting_structure": "a measured one from the Crystallography Open Database", "before_relaxation": {"space_group": "Fd-3m", "origin_choice": 2, "cell": {"a": 8.441}, "sites": [["Zn", "8a", 0.125, 0.125, 0.125], ["Fe", "16d", 0.5, 0.5, 0.5], ["O", "32e", 0.2605, 0.2605, 0.2605]]}}, "values": {"volume_Å3_per_atom": 11.01, "density_g_per_cm3": 5.19, "formation_energy_eV_per_atom": -1.805, "band_gap_eV": 1.35, "least_direct_gap_eV": 1.37, "magnetic_order": "antiferromagnetic", "net_spin_moment_μB_per_formula_unit": 0.0, "largest_atomic_spin_moment_μB": 3.99}, "measured": ["Measured at an unlisted temperature: a = 8.441 Å (Levy et al., Physics and Chemistry of Minerals, 2000; COD 9006893). The relaxed volume is 2.5% larger. In the measured cell, the relaxed fractional coordinates put every atom within 0.01 Å of its measured place."], "notes_on_the_results": {"notes": ["Relaxed ZnFe₂O₄: space group Fd-3m, 14 atoms in the primitive cell, 11.01 Å³ per atom, 5.19 g/cm³", "Neighbours: Zn has 4 O at 2.00 Å [ZnO₄ tetrahedron]. Fe has 6 O at 2.04 Å [FeO₆ octahedron, angles 85 to 95°]. O has 1 Zn at 2.00 Å and 3 Fe at 2.04 Å. The shortest Fe–Fe distance is 3.01 Å, Zn–Fe 3.53 Å and Zn–Zn 3.69 Å.", "Formation energy: −1.805 eV per atom, from hcp Zn (space group P6_3/mmc), ferromagnetic bcc Fe (space group Im-3m) and O₂ molecules.", "Magnetism: antiferromagnetic, with no net moment. Spins are opposed in 1/3 of the Fe–Fe pairs at 3.01 Å. The spins form (100) layers 2.1 Å apart, two up and two down. The moments within atomic spheres, whose radii are about 0.4 of each atom's shortest bond and so grow with it, are Fe ±3.99; O ±0.32 and ±0.11 μB.", "This is the lowest state found from six collinear starts. On the structure relaxed from parallel spins, rougher runs with fewer k-points give the states these energies in meV per Fe, by the share of Fe–Fe pairs that are opposed: this order (1/3 at 3.01 Å and 2/3 at 5.22 Å), −9.9; 2/3 at 3.01 Å and 1/3 at 5.22 Å, −6.7; parallel, 0; half at 3.01 Å and half at 5.22 Å, +3.0. With each relaxed and with the full k-points, this state lies 10.6 meV per Fe below parallel spins. The list leaves out further states, from +4.0 up.", "Band gap (LAK): 1.35 eV, indirect. The least direct gap is 1.37 eV. That is in the zone of the magnetic cell, which is twice as large as the crystal's primitive cell and folds its bands."]}, "run_times": {"this_calculation": ["VASP, LAK single point, 9 runs: from 2.0 min (14 atoms, 4×4×4 k-mesh, light settings) to 20 min (28 atoms, 32 k-points, spin-polarised, light settings) on 4 vCPUs (AMD EPYC), summing to 89 min.", "VASP, LAK single point, 2 runs (28 atoms, 64 k-points, spin-polarised): 21 to 25 min each on 16 vCPUs (AMD EPYC).", "The learned potential PET-OMat, finite-difference Hessian to precondition DFT's relaxation, 4 runs: from 9 s (14 atoms) to 14 s (28 atoms) on 4 vCPUs (AMD EPYC), summing to 47 s.", "VASP, LAK relaxation, 4 runs (spin-polarised, 3 steps): from 7.0 min (14 atoms, 3×3×3 k-mesh) to 23 min (28 atoms, 3×3×3 k-mesh) on 16 vCPUs, summing to 56 min.", "VASP, LAK single point with band energies (28 atoms, 64 k-points, bands at 96 k-points, spin-polarised): 43 min on 16 vCPUs (AMD EPYC).", "Together these used 45 vCPU-hours."]}}